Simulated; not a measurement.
{"formula": "PH4Br", "space_group": "P4/nmm", "property": "band gap", "method": {"name": "HSE06, without phonons or spin–orbit coupling, but for the values that name the coupling", "program": "dft", "known_error": "In our tests on crystals of molecules or rare-gas atoms, HSE06's gap was 2 to 4.6 eV narrower than our G₀W₀'s and 3.8 narrower than one measured band gap, though 0.3 above one edge of absorption."}, "notes": ["The change that spin–orbit coupling makes to the gap is from HSE06 made self-consistent with it."], "structure": {"origin_choice": 2, "cell": {"a": 5.921, "c": 4.353}, "sites": [["P", "2a", 0.75, 0.25, 0], ["H", "8i", 0.25, 0.5579, 0.1895], ["Br", "2c", 0.25, 0.25, 0.6145]], "relaxed_in": "r²SCAN+rVV10", "starting_structure": "a calculated one from the Materials Project"}, "values": {"band_gap_eV": 5.31, "gap_type": "indirect", "valence_top_at": "Γ", "conduction_bottom_at": "A", "least_direct_gap_eV": 5.42, "least_direct_gap_at": "A", "band_gap_with_spin_orbit_eV": 5.14, "least_direct_gap_with_spin_orbit_eV": 5.3}, "ground_state": {"method": "r²SCAN+rVV10", "program": "dft", "energy_above_hull_meV_per_atom": 0, "band_gap_eV": 4.59, "magnetic_order": "none"}, "run_times": {"this_property": ["HSE06 single point with band energies (12 atoms, 54 k-points, bands at 6 k-points): 10 s on 16 vCPUs (AMD EPYC).", "r²SCAN+SOC single point with band energies (12 atoms, 48 k-points, with a search for the band edges over many further k-points): 6 s on 16 vCPUs (AMD EPYC).", "HSE06+SOC single point (12 atoms, 54 k-points): 23 s on 16 vCPUs (AMD EPYC).", "r²SCAN single point, 2 runs (12 atoms): 3 s (54 k-points) and 7 s (250 k-points) on 4 vCPUs (AMD EPYC).", "r²SCAN single point with band energies, 2 runs (12 atoms, 54 k-points): 6 s (bands at 6 k-points) and 8 s (bands at 66 k-points) on 4 vCPUs (AMD EPYC).", "Together these used 12 vCPU-minutes."]}}